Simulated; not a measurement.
{"formula": "Ba2NbO(PO4)2F", "space_group": "P2_1", "property": "infrared spectrum", "method": {"name": "r²SCAN, from the harmonic vibrations at Γ and the Born charges", "program": "dft", "known_error": "In our tests of r²SCAN on 200 measured infrared and Raman lines of 41 crystals, half of the frequencies were within 1.6% and nine in ten within 7%, soft ones worst, but no intensity was compared with a measurement."}, "notes": ["By symmetry, the optical modes are 44A + 43B, seen in both Raman and infrared spectra.", "Only a few kinds of bond are examined in naming a mode's motion, so it may also stretch others.", "The lines are at their harmonic, transverse frequencies. Stability away from Γ wasn't calculated. Intensities are areas, averaged over directions and for a mole of the formula as it's written. A relative one has the largest as 100. Brackets give the direction of the field that is absorbed. Only the main shares of the kinetic energy are given.", "The remaining notes are on the crystal's structure and ground state.", "In a wide-gap oxide of Ti, V, Nb, Ta, Mo or W, the gap in r²SCAN is typically 0 to 15% below the measured edge of absorption, by our tests."], "values": {"infrared_active_lines": 87, "strongest_line_cm-1": 870, "its_intensity_km_per_mol": 2394, "total_intensity_km_per_mol": 12258, "highest_polar_longitudinal_frequency_cm-1": 1176, "lines": [{"frequency_cm-1": 58, "symmetry": "A (∥ b)", "relative_intensity": 0, "raman_active": true, "kinetic_energy": "Ba 56%, O 19%, Nb 16%"}, {"frequency_cm-1": 65, "symmetry": "B (⊥ b)", "relative_intensity": 0, "raman_active": true, "kinetic_energy": "Ba 73%, O 19%"}, {"frequency_cm-1": 72, "symmetry": "A (∥ b)", "relative_intensity": 0, "raman_active": true, "kinetic_energy": "Ba 83%"}, {"frequency_cm-1": 76, "symmetry": "A (∥ b)", "relative_intensity": 0, "raman_active": true, "kinetic_energy": "Ba 82%"}, {"frequency_cm-1": 77, "symmetry": "A (∥ b)", "relative_intensity": 0, "raman_active": true, "kinetic_energy": "Ba 79%"}, {"frequency_cm-1": 85, "symmetry": "B (⊥ b)", "relative_intensity": 2, "raman_active": true, "kinetic_energy": "Ba 77%"}, {"frequency_cm-1": 89, "symmetry": "B (⊥ b)", "relative_intensity": 0, "raman_active": true, "kinetic_energy": "Ba 80%"}, {"frequency_cm-1": 89, "symmetry": "A (∥ b)", "relative_intensity": 0, "raman_active": true, "kinetic_energy": "Ba 85%"}, {"frequency_cm-1": 97, "symmetry": "B (⊥ b)", "relative_intensity": 2, "raman_active": true, "kinetic_energy": "O 44%, Ba 34%, Nb 17%"}, {"frequency_cm-1": 97, "symmetry": "A (∥ b)", "relative_intensity": 0, "raman_active": true, "kinetic_energy": "Ba 52%, Nb 23%, O 17%"}, {"frequency_cm-1": 102, "symmetry": "B (⊥ b)", "relative_intensity": 0, "raman_active": true, "kinetic_energy": "Ba 59%, O 35%"}, {"frequency_cm-1": 112, "symmetry": "B (⊥ b)", "relative_intensity": 1, "raman_active": true, "kinetic_energy": "O 61%, Ba 28%"}, {"frequency_cm-1": 113, "symmetry": "A (∥ b)", "relative_intensity": 1, "raman_active": true, "kinetic_energy": "O 40%, Ba 38%, Nb 17%"}, {"frequency_cm-1": 120, "symmetry": "B (⊥ b)", "relative_intensity": 1, "raman_active": true, "kinetic_energy": "O 45%, Ba 38%"}, {"frequency_cm-1": 124, "symmetry": "B (⊥ b)", "relative_intensity": 5, "raman_active": true, "kinetic_energy": "Ba 43%, O 24%, Nb 19%"}, {"frequency_cm-1": 129, "symmetry": "A (∥ b)", "relative_intensity": 0, "raman_active": true, "kinetic_energy": "O 63%"}, {"frequency_cm-1": 135, "symmetry": "A (∥ b)", "relative_intensity": 0, "raman_active": true, "kinetic_energy": "O 56%, Ba 19%"}, {"frequency_cm-1": 144, "symmetry": "A (∥ b)", "relative_intensity": 0, "raman_active": true, "kinetic_energy": "O 70%"}, {"frequency_cm-1": 145, "symmetry": "B (⊥ b)", "relative_intensity": 0, "raman_active": true, "kinetic_energy": "O 62%, Ba 21%"}, {"frequency_cm-1": 151, "symmetry": "B (⊥ b)", "relative_intensity": 4, "raman_active": true, "kinetic_energy": "O 58%, P 15%"}, {"frequency_cm-1": 154, "symmetry": "A (∥ b)", "relative_intensity": 5, "raman_active": true, "kinetic_energy": "O 49%, Nb 18%, P 18%"}, {"frequency_cm-1": 159, "symmetry": "B (⊥ b)", "relative_intensity": 0, "raman_active": true, "kinetic_energy": "O 56%, Ba 23%", "motion": "shifts PO₄ groups"}, {"frequency_cm-1": 174, "symmetry": "B (⊥ b)", "relative_intensity": 2, "raman_active": true, "kinetic_energy": "O 70%", "motion": "turns PO₄ groups"}, {"frequency_cm-1": 182, "symmetry": "A (∥ b)", "relative_intensity": 0, "raman_active": true, "kinetic_energy": "O 66%, P 18%", "motion": "shifts PO₄ groups"}, {"frequency_cm-1": 184, "symmetry": "A (∥ b)", "relative_intensity": 0, "raman_active": true, "kinetic_energy": "O 73%"}, {"frequency_cm-1": 186, "symmetry": "A (∥ b)", "relative_intensity": 0, "raman_active": true, "kinetic_energy": "O 86%", "motion": "turns PO₄ groups"}, {"frequency_cm-1": 189, "symmetry": "B (⊥ b)", "relative_intensity": 0, "raman_active": true, "kinetic_energy": "O 72%, Nb 16%"}, {"frequency_cm-1": 191, "symmetry": "B (⊥ b)", "relative_intensity": 0, "raman_active": true, "kinetic_energy": "O 67%"}, {"frequency_cm-1": 203, "symmetry": "A (∥ b)", "relative_intensity": 15, "raman_active": true, "kinetic_energy": "O 51%, F 29%"}, {"frequency_cm-1": 208, "symmetry": "B (⊥ b)", "relative_intensity": 0, "raman_active": true, "kinetic_energy": "F 51%, O 38%"}, {"frequency_cm-1": 211, "symmetry": "A (∥ b)", "relative_intensity": 0, "raman_active": true, "kinetic_energy": "O 61%, F 20%"}, {"frequency_cm-1": 215, "symmetry": "A (∥ b)", "relative_intensity": 0, "raman_active": true, "kinetic_energy": "O 85%", "motion": "turns PO₄ groups"}, {"frequency_cm-1": 222, "symmetry": "B (⊥ b)", "relative_intensity": 2, "raman_active": true, "kinetic_energy": "O 60%, Nb 22%"}, {"frequency_cm-1": 236, "symmetry": "B (⊥ b)", "relative_intensity": 16, "raman_active": true, "kinetic_energy": "F 72%, O 16%"}, {"frequency_cm-1": 239, "symmetry": "A (∥ b)", "relative_intensity": 0, "raman_active": true, "kinetic_energy": "F 62%, O 26%"}, {"frequency_cm-1": 244, "symmetry": "A (∥ b)", "relative_intensity": 5, "raman_active": true, "kinetic_energy": "O 57%, Nb 32%"}, {"frequency_cm-1": 249, "symmetry": "B (⊥ b)", "relative_intensity": 1, "raman_active": true, "kinetic_energy": "O 86%"}, {"frequency_cm-1": 254, "symmetry": "B (⊥ b)", "relative_intensity": 3, "raman_active": true, "kinetic_energy": "O 77%"}, {"frequency_cm-1": 256, "symmetry": "A (∥ b)", "relative_intensity": 2, "raman_active": true, "kinetic_energy": "O 83%"}, {"frequency_cm-1": 275, "symmetry": "A (∥ b)", "relative_intensity": 2, "raman_active": true, "kinetic_energy": "O 81%"}, {"frequency_cm-1": 285, "symmetry": "B (⊥ b)", "relative_intensity": 3, "raman_active": true, "kinetic_energy": "O 72%, Nb 19%"}, {"frequency_cm-1": 292, "symmetry": "B (⊥ b)", "relative_intensity": 8, "raman_active": true, "kinetic_energy": "O 78%"}, {"frequency_cm-1": 297, "symmetry": "B (⊥ b)", "relative_intensity": 3, "raman_active": true, "kinetic_energy": "O 82%"}, {"frequency_cm-1": 298, "symmetry": "A (∥ b)", "relative_intensity": 0, "raman_active": true, "kinetic_energy": "O 57%, Nb 33%"}, {"frequency_cm-1": 311, "symmetry": "A (∥ b)", "relative_intensity": 3, "raman_active": true, "kinetic_energy": "O 76%"}, {"frequency_cm-1": 321, "symmetry": "B (⊥ b)", "relative_intensity": 28, "raman_active": true, "kinetic_energy": "O 55%, Nb 42%"}, {"frequency_cm-1": 342, "symmetry": "A (∥ b)", "relative_intensity": 12, "raman_active": true, "kinetic_energy": "O 72%, Nb 24%"}, {"frequency_cm-1": 377, "symmetry": "B (⊥ b)", "relative_intensity": 7, "raman_active": true, "kinetic_energy": "F 78%"}, {"frequency_cm-1": 378, "symmetry": "A (∥ b)", "relative_intensity": 0, "raman_active": true, "kinetic_energy": "F 80%"}, {"frequency_cm-1": 407, "symmetry": "A (∥ b)", "relative_intensity": 3, "raman_active": true, "kinetic_energy": "O 95%", "motion": "bends PO₄ groups"}, {"frequency_cm-1": 407, "symmetry": "B (⊥ b)", "relative_intensity": 8, "raman_active": true, "kinetic_energy": "O 91%", "motion": "bends PO₄ groups"}, {"frequency_cm-1": 418, "symmetry": "A (∥ b)", "relative_intensity": 2, "raman_active": true, "kinetic_energy": "O 96%", "motion": "bends PO₄ groups"}, {"frequency_cm-1": 436, "symmetry": "B (⊥ b)", "relative_intensity": 3, "raman_active": true, "kinetic_energy": "O 94%", "motion": "bends PO₄ groups"}, {"frequency_cm-1": 438, "symmetry": "A (∥ b)", "relative_intensity": 0, "raman_active": true, "kinetic_energy": "O 93%", "motion": "bends PO₄ groups"}, {"frequency_cm-1": 453, "symmetry": "A (∥ b)", "relative_intensity": 1, "raman_active": true, "kinetic_energy": "O 94%", "motion": "bends PO₄ groups"}, {"frequency_cm-1": 454, "symmetry": "B (⊥ b)", "relative_intensity": 0, "raman_active": true, "kinetic_energy": "O 96%", "motion": "bends PO₄ groups"}, {"frequency_cm-1": 479, "symmetry": "B (⊥ b)", "relative_intensity": 1, "raman_active": true, "kinetic_energy": "O 93%", "motion": "bends PO₄ groups"}, {"frequency_cm-1": 518, "symmetry": "A (∥ b)", "relative_intensity": 11, "raman_active": true, "kinetic_energy": "O 77%, P 23%", "motion": "bends PO₄ groups"}, {"frequency_cm-1": 525, "symmetry": "A (∥ b)", "relative_intensity": 2, "raman_active": true, "kinetic_energy": "O 79%, P 21%", "motion": "bends PO₄ groups"}, {"frequency_cm-1": 529, "symmetry": "B (⊥ b)", "relative_intensity": 5, "raman_active": true, "kinetic_energy": "O 79%, P 20%", "motion": "bends PO₄ groups"}, {"frequency_cm-1": 543, "symmetry": "B (⊥ b)", "relative_intensity": 0, "raman_active": true, "kinetic_energy": "O 80%, P 19%", "motion": "bends PO₄ groups"}, {"frequency_cm-1": 570, "symmetry": "A (∥ b)", "relative_intensity": 0, "raman_active": true, "kinetic_energy": "O 59%, P 41%", "motion": "bends PO₄ groups"}, {"frequency_cm-1": 584, "symmetry": "B (⊥ b)", "relative_intensity": 0, "raman_active": true, "kinetic_energy": "O 58%, P 41%", "motion": "bends PO₄ groups"}, {"frequency_cm-1": 586, "symmetry": "B (⊥ b)", "relative_intensity": 0, "raman_active": true, "kinetic_energy": "O 58%, P 34%", "motion": "bends PO₄ groups"}, {"frequency_cm-1": 596, "symmetry": "A (∥ b)", "relative_intensity": 2, "raman_active": true, "kinetic_energy": "O 63%, P 29%", "motion": "bends PO₄ groups"}, {"frequency_cm-1": 618, "symmetry": "B (⊥ b)", "relative_intensity": 0, "raman_active": true, "kinetic_energy": "O 73%, P 27%", "motion": "bends PO₄ groups"}, {"frequency_cm-1": 622, "symmetry": "B (⊥ b)", "relative_intensity": 10, "raman_active": true, "kinetic_energy": "O 69%, P 27%", "motion": "bends PO₄ groups"}, {"frequency_cm-1": 624, "symmetry": "A (∥ b)", "relative_intensity": 0, "raman_active": true, "kinetic_energy": "O 69%, P 29%", "motion": "bends PO₄ groups"}, {"frequency_cm-1": 627, "symmetry": "A (∥ b)", "relative_intensity": 0, "raman_active": true, "kinetic_energy": "O 67%, P 28%", "motion": "bends PO₄ groups"}, {"frequency_cm-1": 858, "symmetry": "B (⊥ b)", "relative_intensity": 12, "raman_active": true, "kinetic_energy": "O 83%", "motion": "stretches Nb–O"}, {"frequency_cm-1": 858, "symmetry": "A (∥ b)", "relative_intensity": 2, "raman_active": true, "kinetic_energy": "O 84%", "motion": "stretches Nb–O"}, {"frequency_cm-1": 870, "symmetry": "B (⊥ b)", "relative_intensity": 100, "raman_active": true, "kinetic_energy": "O 62%, P 37%", "motion": "stretches P–O antisymmetrically"}, {"frequency_cm-1": 871, "symmetry": "A (∥ b)", "relative_intensity": 47, "raman_active": true, "kinetic_energy": "O 63%, P 37%", "motion": "stretches P–O antisymmetrically"}, {"frequency_cm-1": 878, "symmetry": "A (∥ b)", "relative_intensity": 0, "raman_active": true, "kinetic_energy": "O 69%, P 31%", "motion": "stretches P–O antisymmetrically"}, {"frequency_cm-1": 961, "symmetry": "B (⊥ b)", "relative_intensity": 31, "raman_active": true, "kinetic_energy": "O 91%", "motion": "stretches P–O"}, {"frequency_cm-1": 968, "symmetry": "A (∥ b)", "relative_intensity": 8, "raman_active": true, "kinetic_energy": "O 91%", "motion": "stretches P–O"}, {"frequency_cm-1": 971, "symmetry": "B (⊥ b)", "relative_intensity": 2, "raman_active": true, "kinetic_energy": "O 93%", "motion": "stretches P–O"}, {"frequency_cm-1": 1003, "symmetry": "A (∥ b)", "relative_intensity": 0, "raman_active": true, "kinetic_energy": "O 100%", "motion": "stretches P–O symmetrically"}, {"frequency_cm-1": 1042, "symmetry": "B (⊥ b)", "relative_intensity": 0, "raman_active": true, "kinetic_energy": "O 70%, P 30%", "motion": "stretches P–O antisymmetrically"}, {"frequency_cm-1": 1053, "symmetry": "B (⊥ b)", "relative_intensity": 46, "raman_active": true, "kinetic_energy": "O 69%, P 31%", "motion": "stretches P–O antisymmetrically"}, {"frequency_cm-1": 1057, "symmetry": "A (∥ b)", "relative_intensity": 5, "raman_active": true, "kinetic_energy": "O 66%, P 33%", "motion": "stretches P–O antisymmetrically"}, {"frequency_cm-1": 1060, "symmetry": "B (⊥ b)", "relative_intensity": 10, "raman_active": true, "kinetic_energy": "O 68%, P 32%", "motion": "stretches P–O antisymmetrically"}, {"frequency_cm-1": 1107, "symmetry": "A (∥ b)", "relative_intensity": 0, "raman_active": true, "kinetic_energy": "O 62%, P 38%", "motion": "stretches P–O antisymmetrically"}, {"frequency_cm-1": 1121, "symmetry": "A (∥ b)", "relative_intensity": 3, "raman_active": true, "kinetic_energy": "O 56%, P 44%", "motion": "stretches P–O antisymmetrically"}, {"frequency_cm-1": 1127, "symmetry": "A (∥ b)", "relative_intensity": 41, "raman_active": true, "kinetic_energy": "O 56%, P 44%", "motion": "stretches P–O antisymmetrically"}, {"frequency_cm-1": 1130, "symmetry": "B (⊥ b)", "relative_intensity": 14, "raman_active": true, "kinetic_energy": "O 56%, P 44%", "motion": "stretches P–O antisymmetrically"}, {"frequency_cm-1": 1147, "symmetry": "B (⊥ b)", "relative_intensity": 0, "raman_active": true, "kinetic_energy": "O 56%, P 44%", "motion": "stretches P–O antisymmetrically"}]}, "structure": {"cell": {"a": 7.099, "b": 7.197, "c": 9.028, "beta": 90.75}, "sites": [["Ba", "2a", 0.1694, 0, 0.0663], ["Ba", "2a", 0.1725, 0.2166, 0.5733], ["Nb", "2a", 0.4757, 0.3561, 0.2517], ["P", "2a", 0.3025, 0.7186, 0.4269], ["P", "2a", 0.3052, 0.5054, 0.9273], ["O", "2a", 0.1778, 0.5785, 0.5026], ["O", "2a", 0.1783, 0.642, 0.0049], ["O", "2a", 0.1885, 0.8758, 0.359], ["O", "2a", 0.1927, 0.3457, 0.8616], ["O", "2a", 0.2401, 0.2838, 0.2681], ["O", "2a", 0.4302, 0.6032, 0.8093], ["O", "2a", 0.4334, 0.6238, 0.3103], ["O", "2a", 0.4526, 0.8018, 0.5382], ["O", "2a", 0.4598, 0.4262, 0.0373], ["F", "2a", 0.2422, 0.9468, 0.7714]], "relaxed_in": "r²SCAN", "starting_structure": "a calculated one from the Materials Project"}, "ground_state": {"method": "r²SCAN", "program": "dft", "energy_above_hull_meV_per_atom": 0, "magnetic_order": "none"}, "notes_on_the_results": {"notes": ["The Born charges, as means over directions and each element's atoms, are 2.72 for Ba, 5.42 for Nb, 3.83 for P, −1.91 for O and −1.36 for F. A line's dipole needn't follow from the mean Born charges, since their principal values run from 4.25 to 6.25 for Nb, from 2.91 to 4.64 for P, from −4.32 to −0.96 for O and from −1.92 to −0.82 for F."]}, "run_times": {"this_property": ["r²SCAN DFPT Γ-point phonons, permittivity and Born charges with their ground state (30 atoms, 24 k-points, further k-points of its own for the field's response): 76 s on 16 vCPUs (AMD EPYC)."]}}